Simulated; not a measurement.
{"formula": "NdTaO4", "space_group": "C2/c", "property": "elastic stiffness", "method": {"name": "r²SCAN, from the stresses under strains of about 1% with the atoms relaxed, at 0 K", "program": "our DFT code", "known_error": "In our tests of r²SCAN on semiconductors and insulators without moments, the bulk modulus was typically 6% from the measured one (167 crystals), and the shear modulus 4%, mostly too high (57)."}, "notes": ["The constants are the independent ones, in Voigt's notation, with x along a and y in the plane of a and b.", "The first three moduli are a polycrystal's, as Hill's means of Reuss's and Voigt's bounds, and they give the sound speeds and the Debye temperature. The hydrostatic bulk modulus is a single crystal's, in the limit of zero pressure. The minimum conductivity is Cahill's estimate of what vibrations alone would carry in the same solid fully disordered, at high temperature, and isn't the crystal's.", "An elastically stable crystal can still have unstable vibrations.", "With 4f held in the core, any softening from those electrons' order or their response to a strain is left out. In our tests on 19 such crystals of trivalent lanthanides, eight of them elements, the bulk modulus was typically 4% from the measured one.", "The values leave out spin–orbit coupling.", "The remaining notes are on the crystal's structure and ground state.", "Nd is calculated as trivalent, with its 4f electrons held in the core, so their moment and levels are left out. Its PAW file is pslibrary's, regenerated with an added f projector that was set by agreement with VASP.", "The gap in r²SCAN is usually too narrow, but the 4f levels that are left out, above all Pr's and Tb's, can really lie inside a wide gap, and make the real one narrower still.", "The ground state's values with spin–orbit coupling are our DFT code's without it, plus the changes that VASP finds in r²SCAN, since our DFT code can't add it with our PAW files that hold 4f electrons in the core."], "values": {"bulk_modulus_GPa": 148, "shear_modulus_GPa": 67.7, "young_modulus_GPa": 176, "poisson_ratio": 0.3, "elastically_stable": true, "elastic_constants_GPa": {"C11": 257, "C12": 70.8, "C13": 127, "C22": 215, "C23": 108, "C33": 281, "C44": 70.7, "C55": 73.0, "C66": 57.7, "C15": 24.7, "C25": 2.0, "C35": -21.6, "C46": -2.7}, "density_g_per_cm3": 8.11, "hydrostatic_bulk_modulus_GPa": 145, "bulk_modulus_bounds_GPa": [145, 152], "shear_modulus_bounds_GPa": [65.4, 70.1], "universal_anisotropy_index": 0.4, "bulk_over_shear_modulus": 2.19, "young_moduli_along_x_y_z_GPa": [182, 170, 176], "linear_compressibilities_along_x_y_z_per_TPa": [2.48, 3.28, 1.13], "longitudinal_sound_speed_km_per_s": 5.43, "transverse_sound_speed_km_per_s": 2.89, "mean_sound_speed_km_per_s": 3.23, "debye_temperature_K": 406, "minimum_lattice_thermal_conductivity_W_per_m_K": 1.1}, "structure": {"cell": {"a": 7.175, "b": 11.302, "c": 5.135, "beta": 130.03}, "sites": [["Nd", "4e", 0, 0.1316, 0.25], ["Ta", "4e", 0, 0.5995, 0.25], ["O", "8f", 0.15, 0.294, 0.6602], ["O", "8f", 0.2356, 0.4684, 0.1993]], "relaxed_in": "r²SCAN", "starting_structure": "a measured one from the Crystallography Open Database"}, "ground_state": {"method": "r²SCAN", "program": "our DFT code", "energy_above_hull_meV_per_atom": 0, "magnetic_order_without_4f_moments": "none"}, "run_times": {"this_property": ["Our DFT code, r²SCAN relaxation in a fixed cell for the elastic constants, 9 runs (12 atoms, 120 k-points): from 11 s (3 steps) to 18 s (6 steps) on 16 vCPUs (AMD EPYC), summing to 2.2 min."]}}